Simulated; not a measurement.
{"film": "amorphous Al₃O₃N", "gas": "He", "method": "Plane-wave PAW DFT in VASP 6.6.1, at Γ, in fixed periodic cells with one neutral molecule or atom of the gas. The learned potential PET-MAD-S 1.6, with D3, proposed the sites and paths, and chose the optimiser's steps. Any structure here was then relaxed on r²SCAN+rVV10's own forces, with a cutoff of 400 eV and VASP's standard PAW datasets for most non-metals. Those settings also gave the vibrations, and leave multiple bonds such as N₂'s about 1% too long. Energies are single points at those structures, with more accurate datasets and a cutoff of 600 eV, in r²SCAN+rVV10, rev-vdW-DF2, PBE0-D3(BJ) and r²SCAN. The last lacks long-range dispersion, and any of them may prefer another site or path than the first's. Spin is assumed to be absent. Energies have no zero-point or thermal term, unless they say so.", "cells": "The film is modelled by 6 periodic cells, with no surface, which were chosen from 12 for a low energy and a wide gap. First the learned potential PET-MAD-S 1.6 quenched them from the melt at a median of about 60 K/ps, with springs to keep hot anions from pairing. r²SCAN, in an earlier build of our DFT code, then aged each by keeping whichever of over 100 local disturbances lowered it, and r²SCAN+rVV10 relaxed it to zero stress. This case tried 5 of them, with their atoms relaxed again in VASP.", "check_against_measurements": "This case has no verdict of its own. r²SCAN+rVV10's medians, with zero-point energy, were compared with measurements by marks that were set beforehand. Plain, melt-quenched amorphous SiO₂ passes, against silica glass. For He, Ne, H₂, O₂, Ar and N₂ the barriers to diffusion are off by 0.11 eV (14%) on average, and the permeabilities, at 200 to 1,000 °C, by a factor of 5. With Kr too, the permeabilities' activation energies are off by 0.16 eV (19%). Ar's barriers are too high, and O₂'s and N₂'s too low. SiO₂ of ordinary density that was built by bond switching is too open: its permeabilities are about 30 times too high, and their activation energies just miss their mark of 25%. A looser set of four barriers to diffusion, whose real films may differ from these cells, is off by 44%, and misses its mark of 35%. He's in amorphous ZrSiO₄ is within 1%, and water's is too low by under 10% in SiO₂ and by about a quarter in porous SiCOH, but H₂'s in hydrogenated carbon is six times too high. Against membranes that probably have pores or defects, with no mark, the activation energies of He and H₂ in SiC:H are six to eight times too high, and in the most methylated SiCOH, He's is about 20% too high and CO₂'s a third of the measured one. So a deposited film may pass a gas far more easily than these cells do.", "known_errors": "These are of the barrier to permeation in r²SCAN+rVV10, with percentages of the values' mean size. A case's cells scatter by 0.42 eV (37%) on average, as a standard deviation, so a median of five is itself rough. In cells of 22 films, nearly all of light elements, eight k-points or single points in a second code (our DFT code) each moved it by under 0.01 eV (under 1%) on average. Relaxing at the final settings moved it by 0.02 eV (1%), mostly through one cell that fell by a fifth. In the learned potential, eight copies of the cell with one molecule lowered it by 0.04 eV (3%) on average, and by up to 0.12 eV, in the 20 that converged. A harder search from another seed gave the same value, to 0.03 eV, in 24 of 28 cells, a lower one in two, a higher one in one, and no path in one. ", "film_alone": {"atoms_in_a_cell": {"Al": 48, "N": 16, "O": 48}, "density_g_per_cm3": 3.17, "median_gap_at_Γ_eV": {"r²SCAN+rVV10": 3.64, "rev-vdW-DF2": 3.13, "PBE0-D3(BJ)": 5.35, "r²SCAN": 3.71}}, "definitions": "A cell's path is the lowest that was found on which the gas can go on without end, in any one direction, through the periodic film. A window is a narrow place between two voids, and a top is a maximum of the energy along a path. The barrier to permeation is the highest top's energy minus the free gas's, and is negative where the whole path lies below that. The barrier to diffusion is that top's energy minus the cell's lowest site's, for a gas that has come to equilibrium among the sites. The gas has to stay whole, with no new covalent bond, though it may bind to a metal's ion, and H₂O, NH₃, HF and H₂ to any cation. Nothing here includes pinholes, cracks, grain boundaries, pores wider than a cell or transport after a reaction, any of which can carry far more in a real film. The potential searched the windows, dropping any hop in which the gas reacts, and it alone shows that a path joins up. DFT converged those of its tops that could be the highest, and their rivals, and then relaxed to both sides of the highest. A ring is a loop of the film's bonds at that top. The gas is followed in straight lines from the top to the minima on both sides, and may cross the smallest ring well before or after the top, which counts only if that ring is still whole. A larger ring is also named if one was found around the gas at the top. A top's lowest vibration is taken for the one along the path, and is left out. The gas's vibrations are harmonic, with the film held. One whose force constant is negative or under 0.05 eV/Å² is listed as soft, and is raised to that wherever it's used. The film's strain energy is that of its atoms as they stand, with the gas taken away, minus the relaxed film's. Two of the film's atoms count as bonded up to 0.33 Å beyond their covalent radii's sum, but not a metal to a metal, Si or Ge, nor two cations that only share an edge. A bond is listed as broken or made only if their distance also changes by more than 0.5 Å.", "cells_with_a_value": 5, "median_barrier_to_permeation_eV": {"r²SCAN+rVV10": 1.88, "rev-vdW-DF2": 1.92, "PBE0-D3(BJ)": 1.83, "r²SCAN": 1.93}, "methods_with_dispersion_agree_on_that": {"on_the_sign": true, "spread_eV": 0.09, "as_a_percent_of_r²SCAN+rVV10's": 5}, "median_barrier_to_diffusion_eV": {"r²SCAN+rVV10": 1.59, "rev-vdW-DF2": 1.58, "PBE0-D3(BJ)": 1.54, "r²SCAN": 1.58}, "r²SCAN+rVV10's_medians_with_the_gas's_zero-point_energy_eV": {"permeation": 1.97, "diffusion": 1.62}, "rough_permeability": {"about": "By transition-state theory at each cell's highest top alone: (kT/h) × (q_top/q_gas) × exp(−E/kT) × L²/(3V) ÷ RT. E is the barrier to permeation with no zero-point energy, L the path's repeat and V the cell's volume. q_top is the partition function of the gas's vibrations there, less the lowest, and q_gas the free ideal gas's in a unit volume, both from the bottoms of their wells. Every method takes r²SCAN+rVV10's vibrations. For a dilute gas, the flux through a film is this times the difference in pressure, divided by the thickness. It leaves out other paths and tops, tunnelling, the film's own motion and any change in the film on heating. It's therefore uncertain by a power of ten at best, and by many where the barrier is high, the film is cold or the cells differ.", "median_log10_of_mol_per_m_s_Pa": {"25 °C": {"r²SCAN+rVV10": -46.3, "rev-vdW-DF2": -47.1, "PBE0-D3(BJ)": -45.5, "r²SCAN": -47.3}, "200 °C": {"r²SCAN+rVV10": -34.2, "rev-vdW-DF2": -34.7, "PBE0-D3(BJ)": -33.7, "r²SCAN": -34.8}, "400 °C": {"r²SCAN+rVV10": -28.1, "rev-vdW-DF2": -28.4, "PBE0-D3(BJ)": -27.7, "r²SCAN": -28.5}}, "r²SCAN+rVV10's_in_each_cell": {"25 °C": [-51.4, -38.5, -46.3, -47.0, -43.4], "200 °C": [-37.3, -29.2, -34.2, -34.6, -32.3], "400 °C": [-30.2, -24.5, -28.1, -28.4, -26.6]}}, "by_cell": {"cell 1": {"search": "The potential tried 75 windows and relaxed 39 hops among 29 sites, in 15,638 force calls. The path repeats after 10.4 Å. DFT was run at 1 of its 7 tops, and at 7 of rival paths.", "highest_top": {"energy_above_the_free_gas_eV": {"r²SCAN+rVV10": 2.2, "rev-vdW-DF2": 2.28, "PBE0-D3(BJ)": 2.13, "r²SCAN": 2.25}, "r²SCAN+rVV10": {"it_is": "a converged saddle", "zero-point_energy_above_the_free_gas's_eV": 0.08, "gas's_wavenumbers_per_cm": [280, 1020], "nearest_contacts_Å": "He···O 1.87, He···Al 1.89, He···O 1.96, He···Al 2.39, He···O 2.40, He···Al 2.50", "gas's_Bader_charge": -0.05, "from_its_centre_to_the_untouched_film's_nearest_atom_Å": 0.97, "film's_largest_move_Å": "O 1.00", "film's_strain_energy_eV": 0.83, "part_of_that_which_stays_once_the_film_is_relaxed_without_the_gas_eV": 0.25, "film's_bonds_changed": {"broken": {"Al–O": 2}, "made": {"Al–O": 1}}, "film's_atoms_within_4_Å_of_that_centre": "O -0.01 -1.70 -0.78; Al -1.36 0.77 1.06; O 0.21 1.79 0.77; Al 1.88 1.13 0.95; O -2.38 0.07 -0.29; Al -1.80 -1.58 -0.75; Al 1.85 -1.69 -0.42; O -1.44 -0.59 2.17; N 2.66 0.09 -0.32; O 1.44 0.25 2.51; O 1.93 -2.17 1.36; Al 0.07 3.37 0.01; O -2.31 2.20 1.58; N -1.25 3.14 -1.24; Al -0.10 -2.98 -2.07; O -1.77 -2.24 -2.41; O 1.26 2.37 -2.66; O -2.53 -2.81 0.27; O 1.75 -3.04 -1.65; Al -0.52 2.60 -2.88; Al 2.17 -1.31 2.99; O -0.21 -3.66 1.57"}}, "barrier_to_diffusion_eV": {"r²SCAN+rVV10": 1.86, "rev-vdW-DF2": 1.88, "PBE0-D3(BJ)": 1.81, "r²SCAN": 1.86}, "the_step_across_that_top_in_r²SCAN+rVV10": {"gas's_move_Å": 3.6, "film's_largest_move_Å": 0.2, "smallest_ring_found_that_the_gas_passes_through": "Al₄NO₃", "top_above_the_minima_on_its_two_sides,_at_the_relaxations'_settings_eV": [1.63, 0.91]}}, "cell 2": {"search": "The potential tried 72 windows and relaxed 25 hops among 31 sites, in 9,924 force calls. The path repeats after 10.4 Å. DFT was run at 1 of its 5 tops, and at 0 of rival paths. It found a dip beside the highest, and so searched on beyond that.", "highest_top": {"energy_above_the_free_gas_eV": {"r²SCAN+rVV10": 1.45, "rev-vdW-DF2": 1.46, "PBE0-D3(BJ)": 1.42, "r²SCAN": 1.51}, "r²SCAN+rVV10": {"it_is": "a converged saddle", "zero-point_energy_above_the_free_gas's_eV": 0.06, "gas's_wavenumbers_per_cm": [370, 620], "nearest_contacts_Å": "He···Al 2.10, He···O 2.19, He···Al 2.20, He···O 2.20, He···O 2.40, He···O 2.45", "gas's_Bader_charge": -0.05, "from_its_centre_to_the_untouched_film's_nearest_atom_Å": 0.96, "film's_largest_move_Å": "O 1.61", "film's_strain_energy_eV": 0.77, "part_of_that_which_stays_once_the_film_is_relaxed_without_the_gas_eV": 0.59, "film's_bonds_changed": {"broken": {"Al–O": 2}, "made": {"Al–O": 3}}, "film's_atoms_within_4_Å_of_that_centre": "Al 0.16 -2.08 -0.26; O 1.78 -1.26 -0.22; Al -0.96 1.92 -0.46; O -0.88 1.54 1.30; O -1.53 0.72 -1.70; O -1.59 -1.78 -0.58; N 2.13 1.24 1.03; Al 0.72 2.32 1.43; O 0.25 -2.36 1.57; O -2.10 -0.96 1.91; Al 2.14 2.01 -0.70; N 0.58 2.96 -0.41; Al -2.55 -0.77 -1.71; Al 3.10 -0.34 0.97; Al 2.68 -0.80 -1.70; Al -2.07 0.81 2.52; O 0.46 -2.93 -1.77; Al -0.87 -1.73 2.87; N 2.47 1.01 -2.26; Al -3.12 -1.76 0.77; O -0.60 -0.21 3.75; O -2.26 3.03 -0.72; Al -1.34 1.53 -3.28; O -3.44 1.26 1.32; O 0.11 0.81 -3.91"}}, "barrier_to_diffusion_eV": {"r²SCAN+rVV10": 0.99, "rev-vdW-DF2": 0.95, "PBE0-D3(BJ)": 0.97, "r²SCAN": 0.98}, "the_step_across_that_top_in_r²SCAN+rVV10": {"gas's_move_Å": 2.9, "film's_largest_move_Å": 0.2, "smallest_ring_found_that_the_gas_passes_through": "Al₅NO₄", "top_above_the_minima_on_its_two_sides,_at_the_relaxations'_settings_eV": [0.03, 0.37]}}, "cell 3": {"search": "The potential tried 74 windows and relaxed 54 hops among 34 sites, in 19,693 force calls. The path repeats after 10.4 Å. DFT was run at 4 of its 11 tops, and at 2 of rival paths.", "highest_top": {"energy_above_the_free_gas_eV": {"r²SCAN+rVV10": 1.88, "rev-vdW-DF2": 1.92, "PBE0-D3(BJ)": 1.83, "r²SCAN": 1.93}, "r²SCAN+rVV10": {"it_is": "a converged saddle", "zero-point_energy_above_the_free_gas's_eV": 0.1, "gas's_wavenumbers_per_cm": [640, 890], "nearest_contacts_Å": "He···Al 1.87, He···O 1.97, He···O 2.10, He···N 2.10, He···Al 2.24, He···Al 2.27", "gas's_Bader_charge": -0.07, "from_its_centre_to_the_untouched_film's_nearest_atom_Å": 1.7, "film's_largest_move_Å": "O 0.27", "film's_strain_energy_eV": 0.29, "film's_bonds_changed": "none", "film's_atoms_within_4_Å_of_that_centre": "Al 0.10 1.54 -1.04; O -0.44 -0.88 1.70; O -0.49 1.93 0.66; N 0.75 0.09 -1.96; Al -1.68 -1.39 0.49; Al 1.10 -1.66 -1.09; O -0.64 -2.12 -0.71; O 1.90 -1.25 0.53; Al -0.57 0.82 2.18; O -2.61 -0.31 -0.51; Al 0.93 -2.13 1.84; O -1.44 1.99 -1.76; O -2.43 0.54 1.98; Al 2.35 0.97 -2.04; N 1.68 2.60 -1.30; O 1.04 1.36 2.92; Al -2.96 1.26 -1.22; O 1.33 -3.43 -0.38; Al 0.77 -0.71 -3.60; Al -0.44 3.69 0.74; O -0.46 -3.33 1.82; Al 3.74 -0.94 0.41; N 3.77 -0.01 -1.30"}}, "barrier_to_diffusion_eV": {"r²SCAN+rVV10": 1.55, "rev-vdW-DF2": 1.54, "PBE0-D3(BJ)": 1.51, "r²SCAN": 1.54}, "the_step_across_that_top_in_r²SCAN+rVV10": {"gas's_move_Å": 2.8, "film's_largest_move_Å": 0.2, "smallest_ring_found_that_the_gas_passes_through": "Al₄NO₃", "top_above_the_minima_on_its_two_sides,_at_the_relaxations'_settings_eV": [1.39, 0.25]}}, "cell 4": {"search": "The potential tried 74 windows and relaxed 28 hops among 28 sites, in 11,311 force calls. The path repeats after 10.8 Å. DFT was run at 1 of its 5 tops, and at 2 of rival paths.", "highest_top": {"energy_above_the_free_gas_eV": {"r²SCAN+rVV10": 1.93, "rev-vdW-DF2": 1.98, "PBE0-D3(BJ)": 1.87, "r²SCAN": 1.98}, "r²SCAN+rVV10": {"it_is": "a converged saddle", "zero-point_energy_above_the_free_gas's_eV": 0.09, "gas's_wavenumbers_per_cm": [530, 930], "nearest_contacts_Å": "He···O 1.93, He···O 2.00, He···O 2.09, He···Al 2.16, He···Al 2.31, He···Al 2.35", "gas's_Bader_charge": -0.06, "from_its_centre_to_the_untouched_film's_nearest_atom_Å": 1.67, "film's_largest_move_Å": "O 0.33", "film's_strain_energy_eV": 0.47, "film's_bonds_changed": "none", "film's_atoms_within_4_Å_of_that_centre": "O -0.06 0.32 -1.90; O 0.73 -1.00 1.57; O -1.80 0.83 0.68; Al -0.87 0.00 1.97; Al 1.02 1.56 -1.35; Al 1.20 -2.01 0.13; O 2.00 1.28 0.31; Al -1.72 1.15 -1.31; Al 1.72 0.48 1.88; O -0.12 -2.47 -0.88; O -0.51 2.50 -0.93; O 0.22 1.27 2.55; O -2.81 -0.29 -1.45; N 2.80 -1.43 -0.71; O 2.59 0.70 -2.11; Al -0.22 -2.35 -2.60; Al 3.47 0.39 -0.46; O -2.62 -2.47 0.28; Al -0.12 0.17 -3.69; O 1.11 -1.47 -3.25; Al -3.05 1.86 1.40; N -1.98 -1.02 3.14; Al -0.71 3.79 0.24; O -1.75 0.99 -3.35; O 2.06 3.00 -1.43; O 1.48 -3.57 1.01"}}, "barrier_to_diffusion_eV": {"r²SCAN+rVV10": 1.59, "rev-vdW-DF2": 1.58, "PBE0-D3(BJ)": 1.54, "r²SCAN": 1.58}, "the_step_across_that_top_in_r²SCAN+rVV10": {"gas's_move_Å": 3.8, "film's_largest_move_Å": 0.2, "smallest_ring_found_that_the_gas_passes_through": "Al₄O₄", "larger_ring_found_around_the_gas_at_the_top": "Al₅NO₄", "top_above_the_minima_on_its_two_sides,_at_the_relaxations'_settings_eV": [1.03, 0.66]}}, "cell 5": {"search": "The potential tried 74 windows and relaxed 38 hops among 30 sites, in 14,473 force calls. The path repeats after 15.2 Å. DFT was run at 1 of its 5 tops, and at 7 of rival paths.", "highest_top": {"energy_above_the_free_gas_eV": {"r²SCAN+rVV10": 1.73, "rev-vdW-DF2": 1.78, "PBE0-D3(BJ)": 1.68, "r²SCAN": 1.79}, "r²SCAN+rVV10": {"it_is": "a converged saddle", "zero-point_energy_above_the_free_gas's_eV": 0.09, "gas's_wavenumbers_per_cm": [590, 810], "nearest_contacts_Å": "He···O 2.00, He···O 2.01, He···O 2.10, He···Al 2.11, He···Al 2.20, He···Al 2.34", "gas's_Bader_charge": -0.06, "from_its_centre_to_the_untouched_film's_nearest_atom_Å": 1.67, "film's_largest_move_Å": "O 0.43", "film's_strain_energy_eV": 0.44, "film's_bonds_changed": "none", "film's_atoms_within_4_Å_of_that_centre": "O -0.29 -1.79 0.83; O 1.09 1.41 0.94; O -0.40 -0.75 -1.92; Al -0.17 1.04 -1.83; Al -0.67 1.72 1.20; Al 0.21 -2.18 -0.81; N -1.28 1.94 -0.67; O 1.96 -1.44 -0.93; O -2.30 0.86 1.50; Al -2.85 1.08 -0.23; Al 1.92 0.55 2.36; O 1.28 2.18 -1.79; Al 1.90 2.45 -0.18; O 0.35 0.34 3.15; O 2.85 -0.62 1.46; Al -2.00 -1.43 -2.20; Al 2.35 -2.29 0.67; Al -1.55 -2.37 1.82; O -3.13 -0.47 -1.16; O -1.46 -2.93 -1.40; O -0.28 1.15 -3.61; O 1.28 -3.58 -0.15; N -0.62 3.19 2.23"}}, "barrier_to_diffusion_eV": {"r²SCAN+rVV10": 1.64, "rev-vdW-DF2": 1.64, "PBE0-D3(BJ)": 1.59, "r²SCAN": 1.63}, "the_step_across_that_top_in_r²SCAN+rVV10": {"gas's_move_Å": 6.2, "film's_largest_move_Å": 0.2, "smallest_ring_found_that_the_gas_passes_through": "Al₅NO₄", "top_above_the_minima_on_its_two_sides,_at_the_relaxations'_settings_eV": [0.73, 1.23]}}}, "run_times": ["r²SCAN+rVV10 relaxation and vibrations of the free gas, in VASP (1 atoms): 45 s on 16 vCPUs (AMD EPYC).", "single points in r²SCAN+rVV10, then rev-vdW-DF2, then r²SCAN, then PBE0-D3(BJ), in VASP, 16 runs (1 to 113 atoms): 185 to 1,632 s each on 16 vCPUs (AMD EPYC, Intel Xeon).", "r²SCAN+rVV10 relaxation of the film alone, in VASP, 8 runs (112 atoms): 139 to 364 s each on 16 vCPUs (AMD EPYC, Intel Xeon).", "the search for sites and paths with the learned potential PET-MAD-S 1.6, 5 runs (113 atoms): 1,162 to 2,990 s each on 16 vCPUs (AMD EPYC, Intel Xeon).", "r²SCAN+rVV10 relaxation of the gas at a site, in VASP, 18 runs (113 atoms): 98 to 183 s each on 16 vCPUs (AMD EPYC, Intel Xeon).", "r²SCAN+rVV10 search for the saddle at a top, in VASP, 27 runs (113 atoms): 190 to 663 s each on 16 vCPUs (AMD EPYC, Intel Xeon).", "r²SCAN+rVV10 relaxations from both sides of the highest top, in VASP, 5 runs (113 atoms): 681 to 1,499 s each on 16 vCPUs (AMD EPYC, Intel Xeon).", "single points in r²SCAN+rVV10, in VASP, 10 runs (112 atoms): 165 to 292 s each on 16 vCPUs (AMD EPYC, Intel Xeon).", "r²SCAN+rVV10 vibrations of the gas in the held film, in VASP, 10 runs (113 atoms): 215 to 413 s each on 16 vCPUs (AMD EPYC, Intel Xeon)."]}